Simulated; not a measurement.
{"formula": "KCrF3", "space_group": "P4/mmm", "property": "electric field gradients and quadrupole couplings", "method": {"name": "r²SCAN+U (U = 1 eV on Cr)", "program": "dft", "known_error": "In our tests on 74 crystals, none a known magnet or with a U, 83 quadrupole couplings lay typically 10% from the measured ones, but small ones can be far off, and in four salts with nearly degenerate d orbitals Fe's Mössbauer splittings were mostly 1.6 to 3 times too large."}, "notes": ["The gradients are for atoms at rest. Vzz is the tensor's principal value of largest size. A coupling is the size of eQVzz/h, for the isotope's tabulated quadrupole moment Q (Stone, IAEA, INDC(NDS)-0833, 2021). A site's number counts its element's sites in the structure's order.", "The gradients are those of the magnetic state, whose order, uneven filling of the orbitals or slight distortion can give a site a gradient or an asymmetry that the structure's symmetry forbids. Where it makes a site's atoms differ, the largest is given. An NQR line leaves out the hyperfine field of that order, which would split it.", "The remaining notes are on the crystal's structure and ground state.", "A measured crystal that otherwise matches it is reported with a distortion to a lower symmetry, which the calculated one lacks.", "In our tests on five chlorides and bromides, the gap in r²SCAN with a U was up to 1.5 eV too narrow. We have tested no fluoride, whose gap may be several eV too narrow.", "r²SCAN+U can choose the wrong magnetic order, or give one to a crystal that really has none."], "caution": "The crystal's structure or ground state is in some doubt; see the notes after the results.", "values": {"sites": {"K": {"Vzz_1e21_V_per_m2": 1.32, "asymmetry": 0.0, "Vzz_axis": "along c", "isotope": "39K", "quadrupole_coupling_size_MHz": 1.92, "highest_NQR_line_MHz": 0.962}, "Cr": {"Vzz_1e21_V_per_m2": -9.44, "asymmetry": 0.0, "isotope": "53Cr", "quadrupole_coupling_size_MHz": 34.2, "highest_NQR_line_MHz": 17.1}, "F1": {"Vzz_1e21_V_per_m2": 3.56, "asymmetry": 0.0}, "F2": {"Vzz_1e21_V_per_m2": 8.62, "asymmetry": 0.08}}}, "structure": {"cell": {"a": 3.988, "c": 4.566}, "sites": [["K", "1a", 0, 0, 0], ["Cr", "1d", 0.5, 0.5, 0.5], ["F", "1c", 0.5, 0.5, 0], ["F", "2e", 0, 0.5, 0.5]], "relaxed_in": "r²SCAN+U (U = 1 eV on Cr)", "starting_structure": "a calculated one from the Materials Project"}, "ground_state": {"method": "r²SCAN+U", "program": "dft", "energy_above_hull_meV_per_atom": 76, "magnetic_order": "antiferromagnetic"}, "notes_on_the_results": {"notes": ["The remaining notes are on the crystal's structure and ground state.", "Another structure of this formula, a measured one (COD 4124106) in space group C2/m, lies 33 meV per atom below the crystal.", "The lowest calculated mixture of competing phases rests on the fitted energy of Cr, with which that metal's compounds are usually off by 0.1 eV for each of its atoms, and seldom by over 0.3. Alloys and other metal-rich compounds of Cr are left out in r²SCAN+U, and one of them might lower the mixture.", "In rougher runs, whose k-points may differ, another magnetic order lies only 1.5 meV per Cr above the one that is given, and has a gap in r²SCAN+U that is about 0.4 eV narrower.", "The electrons with a U may settle in several states, and this is the lowest that a search found in this cell."]}, "run_times": {"this_property": ["r²SCAN+U single point with electric field gradients (10 atoms, 576 k-points, spin-polarised): 36 s on 4 vCPUs (AMD EPYC)."]}}